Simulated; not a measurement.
{"formula": "SrYCuTeSe2", "space_group": "Cmcm", "property": "phonon spectrum", "method": {"name": "harmonic phonons by finite displacements in r²SCAN+rVV10", "program": "Our DFT code for the forces and phonopy 4.13 for the interpolation, with our own scripts for the force constants and sums", "known_error": "In our tests of r²SCAN, 11 of 136 crystals with a measured structure had an imaginary mode, and in 7 crystals whose lowest mode was at 20i to 73i cm⁻¹, VASP's lay within 9 cm⁻¹ of it."}, "notes": ["The force constants are from frozen waves at 6 distinct wavevectors, on a superlattice that is at least 8 Å across.", "The LO–TO splitting is from Born charges and ε∞ found by perturbation theory in our DFT code with r²SCAN.", "The optical frequencies at Γ are without the shift of the longitudinal modes.", "The zone's boundary is listed only where a wave doubles the cell.", "The dispersion's lines are in the reciprocal axes of the conventional cell, and run from Γ up to the wave that doubles the primitive cell. A point with * is interpolated, which is least sure for the lowest branches, and can make a real mode imaginary. At ζ = 0 the longitudinal modes have their shift for that direction. On a superlattice under 10 Å across, a low mode with * can be off by half or more, as one was in our test of HfVGe.", "A negative frequency is an imaginary one.", "Wavevectors q are in the reciprocal axes of the conventional cell. After ≡ comes the shortest equivalent one.", "The values leave out spin–orbit coupling.", "The remaining notes are on the crystal's structure and ground state.", "r²SCAN+rVV10 puts Cu's and Ag's filled d levels too high, so such a compound's gap is typically 0.6 to 1.1 eV too narrow, and can close."], "caution": "Some of these results are doubtful; see the notes after them.", "values": {"has_imaginary_modes": true, "most_imaginary_frequency_cm-1": -23, "most_imaginary_at": "q = (1, 0, 0) ≡ (0, 1, 0)", "highest_frequency_cm-1": 223, "optical_frequencies_at_gamma_cm-1": [35, 50, 60, 60, 62, 67, 75, 90, 94, 97, 109, 110, 115, 118, 124, 133, 136, 143, 144, 144, 147, 147, 153, 157, 158, 166, 167, 169, 174, 176, 190, 193, 208], "highest_longitudinal_frequency_at_gamma_cm-1": 223, "frequencies_at_zone_boundary_cm-1": {"q = (1, 0, 0) ≡ (0, 1, 0)": [-23, 38, 45, 57, 60, 61, 63, 66, 66, 67, 76, 78, 90, 104, 112, 113, 121, 122, 132, 136, 144, 148, 151, 151, 155, 155, 158, 161, 164, 166, 169, 171, 185, 189, 202, 215], "q = (0, 0, 1/2)": [5, 5, 32, 32, 52, 52, 66, 66, 80, 80, 92, 92, 103, 103, 104, 104, 119, 119, 138, 138, 144, 144, 145, 145, 151, 151, 159, 159, 172, 172, 175, 175, 191, 191, 209, 209], "q = (1, 0, 1/2) ≡ (0, 1, 1/2)": [40, 40, 53, 53, 54, 54, 58, 58, 64, 64, 92, 92, 97, 97, 97, 97, 124, 124, 134, 134, 145, 145, 149, 149, 154, 154, 159, 159, 168, 168, 173, 173, 190, 190, 208, 208], "q = (1/2, 1/2, 0)": [55, 58, 59, 64, 65, 69, 73, 76, 86, 95, 96, 100, 105, 110, 120, 121, 131, 132, 136, 141, 149, 152, 155, 157, 157, 158, 165, 165, 167, 168, 168, 171, 176, 176, 190, 197], "q = (1/2, 1/2, 1/2)": [57, 57, 66, 66, 70, 70, 76, 76, 91, 91, 97, 97, 103, 103, 114, 114, 134, 134, 139, 139, 149, 149, 156, 156, 162, 162, 165, 165, 165, 165, 172, 172, 177, 177, 193, 193]}, "dispersion_cm-1": {"(ζ, 0, 0)": {"ζ = 0": [0, 0, 0, 35, 50, 60, 60, 62, 68, 75, 90, 94, 97, 109, 110, 115, 118, 124, 133, 136, 143, 144, 144, 147, 147, 157, 158, 166, 167, 169, 174, 176, 190, 193, 208, 214], "ζ = 1/2*": [55, 58, 61, 64, 65, 70, 72, 74, 84, 95, 96, 103, 104, 110, 120, 121, 127, 136, 137, 140, 150, 152, 153, 156, 158, 158, 165, 165, 167, 168, 169, 171, 175, 177, 190, 197], "ζ = 1": [-23, 38, 45, 57, 60, 61, 63, 66, 66, 67, 76, 78, 90, 104, 112, 113, 121, 122, 132, 136, 144, 148, 151, 151, 155, 155, 158, 161, 164, 166, 169, 171, 185, 189, 202, 215]}, "(0, ζ, 0)": {"ζ = 0": [0, 0, 0, 35, 50, 60, 60, 62, 67, 75, 90, 97, 97, 109, 110, 115, 124, 131, 133, 141, 143, 144, 144, 147, 147, 153, 157, 166, 167, 168, 169, 174, 176, 190, 197, 223], "ζ = 1/2*": [-16, 29, 36, 39, 54, 60, 63, 63, 64, 76, 84, 85, 94, 107, 109, 118, 124, 128, 133, 138, 143, 144, 147, 149, 150, 154, 158, 163, 166, 166, 171, 172, 178, 194, 197, 219], "ζ = 1": [-23, 38, 45, 57, 60, 61, 63, 66, 66, 67, 76, 78, 90, 104, 112, 113, 121, 122, 132, 136, 144, 148, 151, 151, 155, 155, 158, 161, 164, 166, 169, 171, 185, 189, 202, 215]}, "(0, 0, ζ)": {"ζ = 0": [0, 0, 0, 38, 50, 60, 60, 62, 67, 79, 90, 94, 97, 109, 110, 118, 119, 124, 133, 136, 143, 144, 144, 147, 147, 153, 158, 166, 167, 169, 174, 176, 187, 193, 208, 213], "ζ = 1/4*": [-9, 17, 23, 34, 44, 59, 64, 67, 69, 81, 87, 97, 99, 107, 108, 112, 119, 119, 135, 141, 142, 143, 144, 147, 149, 152, 158, 162, 169, 171, 174, 175, 188, 192, 208, 211], "ζ = 1/3*": [-10, 19, 22, 40, 41, 58, 65, 67, 73, 83, 85, 98, 100, 106, 106, 107, 119, 119, 136, 141, 142, 143, 144, 146, 150, 152, 158, 161, 170, 172, 174, 175, 189, 192, 208, 211], "ζ = 1/2": [5, 5, 32, 32, 52, 52, 66, 66, 80, 80, 92, 92, 103, 103, 104, 104, 119, 119, 138, 138, 144, 144, 145, 145, 151, 151, 159, 159, 172, 172, 175, 175, 191, 191, 209, 209]}}, "density_of_states": {"bin_width_cm-1": 20, "percent_of_modes": [0, 2, 9, 13, 9, 12, 9, 19, 19, 7, 2, 0], "percent_imaginary": 0.1}, "mean_frequency_cm-1": null, "zero_point_energy_meV_per_atom": null, "vibrational_entropy_J_per_K_mol_atoms": null, "isochoric_heat_capacity_J_per_K_mol_atoms": null}, "structure": {"cell": {"a": 4.127, "b": 13.916, "c": 11.101}, "sites": [["Sr", "4c", 0, 0.2251, 0.25], ["Y", "4a", 0, 0, 0], ["Cu", "4c", 0, 0.5261, 0.25], ["Te", "4c", 0, 0.9097, 0.25], ["Se", "8f", 0, 0.3689, 0.5724]], "relaxed_in": "r²SCAN+rVV10", "starting_structure": "a calculated one from the Open Quantum Materials Database"}, "ground_state": {"method": "r²SCAN+rVV10", "program": "our DFT code", "energy_above_hull_meV_per_atom": 31, "magnetic_order": "none"}, "notes_on_the_results": {"notes": ["There are imaginary modes at 1 of the 6 wavevectors that were calculated. The lowest calculated mode is 23i cm⁻¹ at the zone-boundary point q = (1, 0, 0) ≡ (0, 1, 0). It has 30% of its kinetic energy on Se, 26% on Sr, 19% on Te and 18% on Y, and moves the atoms mostly along c. Sr moves furthest. So the crystal would probably distort at 0 K, unless zero-point motion prevents it. Heat can make such a structure stable, which harmonic phonons can't show.", "The sums over the modes don't count as values, since they need every mode to be real. With every imaginary mode, which is 0.1% of all, taken as a real one of the same size, the sums over the zone give a mean frequency of 124 cm⁻¹, a zero-point energy of 23.0 meV per atom, and at 298 K an entropy of 40.5 and a heat capacity of 24.1 J/(K·mol of atoms)."]}, "run_times": {"this_property": ["Our DFT code, r²SCAN+rVV10 single point (12 atoms, 96 k-points): 24 s on 4 vCPUs (AMD EPYC).", "Our DFT code, r²SCAN+rVV10 single point, 55 runs: from 12 s (12 atoms, 96 k-points) to 56 s (24 atoms, 48 k-points) on 16 vCPUs, summing to 28 min.", "Our DFT code, r²SCAN DFPT permittivity and Born charges with their ground state (12 atoms, 80 k-points, further k-points of its own for the field's response): 59 s on 16 vCPUs (AMD EPYC).", "phonopy, phonon spectrum and thermal properties from given force constants (12 atoms): 3 s on 4 vCPUs (AMD EPYC).", "phonopy, phonon density of states from given force constants (12 atoms): 2 s on 4 vCPUs (AMD EPYC).", "phonopy, phonon dispersion from given force constants (12 atoms): 2 s on 4 vCPUs (AMD EPYC).", "Together these used 7.7 vCPU-hours."]}}